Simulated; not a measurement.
{"formula": "In2Ga5Sn2", "space_group": "C2/m", "property": "Mössbauer parameters", "of": {"nucleus": "119Sn"}, "method": {"name": "r²SCAN", "program": "dft", "known_error": "In our tests its isomer shifts missed 27 measured ones by 0.12 mm/s on average, and its splittings were typically a quarter off, and too large for tin(II)."}, "notes": ["The parameters are for atoms at rest. Velocities are for the γ ray of 23.87 keV. The splitting has the sign of eQVzz, for the excited level's tabulated quadrupole moment Q of −132 mb (Stone, IAEA, INDC(NDS)-0833, 2021). A site's number counts its element's sites in the structure's order.", "The isomer shift is against CaSnO₃ or SnO₂, from the density at the nucleus by a straight line that is fitted to the measured shifts of 27 sites. How well it ranks similar crystals hasn't been tested.", "Spin–orbit coupling is left out, which can move the gradients at and beside In and Sn. In our tests it moved some heavy elements' by next to nothing, and Bi's in Bi₂Se₃ by over half.", "Where the asymmetry is near 1, the signs and Vzz's axis say little.", "The remaining notes are on the crystal's structure and ground state.", "r²SCAN puts grey tin, the reference for Sn, about 0.1 eV per atom too far below white tin, the metal (against the real difference in Mehl et al., arXiv:2010.07168). So a metal's formation energy can be about 0.1 eV too high for each Sn atom, as our fit to measured intermetallics also finds, with a wide scatter. That changes its energy above the hull only where elemental Sn is a competing phase."], "values": {"sites": {"Sn1": {"isomer_shift_mm_per_s": 2.87, "quadrupole_splitting_mm_per_s": 0.71, "Vzz_1e21_V_per_m2": -8.33, "asymmetry": 0.38, "Vzz_axis": "at 36° to its shortest bond (to Ga)"}, "Sn2": {"isomer_shift_mm_per_s": 2.62, "quadrupole_splitting_mm_per_s": -0.98, "Vzz_1e21_V_per_m2": 11.8, "asymmetry": 0.04, "Vzz_axis": "along a"}, "Sn3": {"isomer_shift_mm_per_s": 2.62, "quadrupole_splitting_mm_per_s": -0.36, "Vzz_1e21_V_per_m2": 3.79, "asymmetry": 0.92, "Vzz_axis": "along b"}}, "mean_isomer_shift_mm_per_s": 2.68}, "structure": {"cell": {"a": 15.873, "b": 6.663, "c": 9.415, "beta": 126.43}, "sites": [["In", "4i", 0.1465, 0, 0.6183], ["In", "4i", 0.3899, 0, 0.9592], ["Ga", "4e", 0.25, 0.25, 0], ["Ga", "8j", 0.0414, 0.1993, 0.7576], ["Ga", "8j", 0.1509, 0.3009, 0.3644], ["Sn", "2a", 0, 0, 0], ["Sn", "2d", 0, 0.5, 0.5], ["Sn", "4i", 0.2482, 0, 0.271]], "relaxed_in": "r²SCAN", "starting_structure": "a calculated one from the Alexandria database"}, "ground_state": {"method": "r²SCAN", "program": "dft", "energy_above_hull_meV_per_atom": 108, "magnetic_order": "none"}, "notes_on_the_results": {"notes": ["At Sn1, a coarser mesh of k-points changes the quadrupole splitting by 0.07 mm/s.", "At Sn3, a coarser mesh of k-points changes the quadrupole splitting by 0.06 mm/s.", "By Löwdin's projections, Sn1's valence shell holds 1.57 s and 2.11 p electrons, of which the p orbital along the axis of Vzz holds 0.75 electrons, and the two across it 0.68 each on average; Sn2's valence shell holds 1.49 s and 2.24 p electrons, of which the p orbital along the axis of Vzz holds 0.67 electrons, and the two across it 0.78 each on average; Sn3's valence shell holds 1.50 s and 2.26 p electrons, of which the p orbital along the axis of Vzz holds 0.73 electrons, and the two across it 0.77 each on average. These counts move charge from anions to cations, so they compare only between sites with like neighbours, and to about 0.03 electron. In our tests an imbalance of under 0.2 electron followed the gradient poorly. In a few test crystals an s electron was worth about +3.6 mm/s of shift, and a p electron −0.4."]}, "run_times": {"this_property": ["r²SCAN single point with electric field gradients, 2 runs (18 atoms): 11 s (256 k-points) and 80 s (480 k-points) on 16 vCPUs.", "r²SCAN single point (18 atoms, 256 k-points): 41 s on 16 vCPUs (AMD EPYC).", "Together these used 35 vCPU-minutes."]}}